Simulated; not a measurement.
{"formula": "C14H24Cl12MnN8Nb6", "space_group": "Fm-3m", "property": "orbital make-up of the electronic states", "method": {"name": "r²SCAN+rVV10, with Löwdin's projections of the states", "program": "our DFT code", "known_error": "In our tests on 61 crystals, our DFT code and VASP agreed within 0.05 eV on a centre and 1 point on a share nine times in ten, but another choice of orbitals often changes a share by 10 to 60% of itself, and typically moves a centre by 0.1 eV, or by 0.3 for an early metal's d and 0.7 for a metal's p."}, "notes": ["Our DFT code projects the states on free atoms' orbitals, made orthogonal by Löwdin's method, and our own script averages over energy, so counts and shares are approximate.", "A shell's centre is the mean energy of the middle 80% of its filled states, over all its element's atoms, and its marks are the means around their 10% and 90% points. Its count includes its share of the bonds, so a formally empty shell has one too.", "What a shell has below the lowest energy that is counted, as in the 2s bands of N, O and F, is left out, so its count can be short.", "Energies are from the valence-band top, and states are counted down to −12 eV. A shell may have gaps between its marks, so its centre is a mean and needn't be a level. Weight in a distant band can pull a mark far out, and the centre too.", "The shares of the highest filled and the lowest empty state are means over any states that are degenerate with them. Those within 0.3 eV can differ, since a flatter band nearby can outweigh that state.", "The rest of the states lies in shells that aren't named, such as most elements' outer s, or in no orbital, as between the atoms. Most metals' empty p shells aren't projected on, so their neighbours' counts and shares take in part of that weight.", "The remaining notes are on the crystal's structure and ground state.", "Without a U, the gap in r²SCAN+rVV10 of a compound with moments on an open d shell can be several times too narrow.", "r²SCAN+rVV10 can choose the wrong magnetic order, or give one to a crystal that really has none."], "caution": "The crystal's structure or ground state is in some doubt; see the notes after the results.", "values": {"filled_shells": {"Mn 3d": {"electrons_per_atom": 5.2, "centre_eV": -1.72, "lower_mark_eV": -5.3, "upper_mark_eV": -0.1}, "Nb 4d": {"electrons_per_atom": 3.7, "centre_eV": -3.26, "lower_mark_eV": -6.4, "upper_mark_eV": -1.0}, "C 2p": {"electrons_per_atom": 2.8, "centre_eV": -5.99, "lower_mark_eV": -8.9, "upper_mark_eV": -3.7}, "N 2p": {"electrons_per_atom": 3.3, "centre_eV": -5.02, "lower_mark_eV": -8.5, "upper_mark_eV": -3.4}, "H 1s": {"electrons_per_atom": 0.6, "centre_eV": -6.81, "lower_mark_eV": -9.3, "upper_mark_eV": -5.6}, "Cl 3p": {"electrons_per_atom": 5.3, "centre_eV": -5.1, "lower_mark_eV": -6.5, "upper_mark_eV": -3.7}}, "shares_within_0.3_eV_of_the_valence_band_top_percent": {"Mn 3d": 69, "N 2p": 14, "Nb 4d": 2, "C 2p": 2, "the rest": 14}, "shares_within_0.3_eV_of_the_conduction_band_bottom_percent": {"Nb 4d": 81, "Cl 3p": 13, "N 2p": 2, "the rest": 3}, "shares_of_the_highest_filled_state_percent": {"Mn 3d": 65, "N 2p": 14, "C 2p": 3, "Nb 4d": 1, "the rest": 16}, "shares_of_the_lowest_empty_state_percent": {"Nb 4d": 81, "Cl 3p": 12, "H 1s": 2, "N 2p": 1, "C 2p": 1, "the rest": 4}, "other_spins_edge_below_the_valence_band_top_eV": 0.34, "other_spins_edge_above_the_conduction_band_bottom_eV": 0.01, "top_and_bottom_have_opposite_spins": true}, "structure": {"cell": {"a": 15.365}, "sites": [["Mn", "4a", 0, 0, 0], ["Nb", "24e", 0.3654, 0, 0], ["C", "24e", 0.219, 0, 0], ["C", "32f", 0.1938, 0.1938, 0.1938], ["N", "8c", 0.25, 0.25, 0.25], ["N", "24e", 0.1435, 0, 0], ["H", "96k", 0.1533, 0.1533, 0.2355], ["Cl", "48i", 0.5, 0.1593, 0.1593]], "relaxed_in": "r²SCAN+rVV10", "starting_structure": "a measured one from the Crystallography Open Database"}, "ground_state": {"method": "r²SCAN+rVV10", "program": "our DFT code", "energy_above_hull_meV_per_atom": 258, "magnetic_order": "ferromagnetic", "kind_of_order_is_decided_in_this_method": false}, "notes_on_the_results": {"notes": ["The remaining notes are on the crystal's structure and ground state.", "The magnetic order is undecided, since the lowest states are too close to rank with confidence. The spins lie 10.9 Å or more apart and hardly couple, so they would be paramagnetic at all but the lowest temperatures."]}, "run_times": {"this_property": ["Our DFT code, r²SCAN+rVV10 single point with density of states (65 atoms, 4×4×4 k-mesh, 7×7×7 k-mesh for the density of states, spin-polarised): 2.1 min on 16 vCPUs (AMD EPYC)."]}}